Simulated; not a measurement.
{"conductor": "MoP (WC type)", "boundary": "(40-41) twin boundary", "disorientation_deg": 25, "series": ["The resistance of grain boundaries in MoP (WC type): twins by 180° on planes through [1-210]", "The resistance of grain boundaries in MoP (WC type): twins by 180° about the boundary's normal", "The resistance of the (40-41) twin boundary in WC type conductors"], "method": "Landauer transmission at zero bias between two semi-infinite perfect crystals, from plane-wave PAW DFT in our DFT code, in r²SCAN, PBEsol and LAK (the meta-GGA of Lebeda, Aschebrock and Kümmel), all on one structure. The junction's potential comes from a slab of 140 atoms, with about 15 Å or more of each crystal, k-points that span 57 Å or more, Fermi–Dirac occupations at 300 K and no search for lower electronic states. Each crystal's potential comes from a bulk run of its own. The plane waves fade out smoothly around 450 eV in r²SCAN, 300 eV in PBEsol and 570 eV in LAK. The conductance per area, G, is averaged over the electrons' energies at 300 K, with the atoms at rest, and is summed over 470 inequivalent k-points in r²SCAN, which the program refined. With G₁ and G₂ the perfect crystals' ballistic conductances, the specific resistance is 1/G − (1/G₁ + 1/G₂)/2, a formula that takes the arriving electrons' directions to be randomised. 1 fΩ m² is 10⁻¹⁵ Ω m². In r²SCAN, PBEsol and LAK we left out the program's second self-consistent run, at 300 K and on refined k-points.", "structure_found_by": "The clean boundary is flat, ordered and at 0 K. 4,020 trials on interatomic potentials, ranked by the learned potential PET-MAD, proposed its forms, at the crystal's own composition. r²SCAN relaxed the best in a periodic bicrystal, whose boundaries are about 13 Å apart, and this is the lowest that ended soundly, or the simplest that ties with it. It was then set between two perfect crystals at r²SCAN's lattice, which were held at the offset of that bicrystal's grains, and r²SCAN relaxed the 18 Å between them again, in a slab with about 7 Å or more of each.", "tests": "On 15 ordered grain boundaries in 11 conductors, 25 Å of each crystal in the slab changed the resistance by at most 0.5%. Relaxing a region about 10 Å thicker around each of those boundaries changed its resistance by at most 2%. As a second code, SIESTA with TBtrans repeated 200 of our smaller ordered boundaries in PBEsol, on the same structures and by the same formula. Of those, 95 had a guest, and 183 were drawn at random. It gave no result on 2 more. Our DFT code's whole resistance differed from SIESTA's by a median 1.3%, and by at most 20%.", "lab_check": "We found no usable measurement of the resistance of a boundary or fault in such a compound. On elemental metals' clean boundaries this method missed its lab check, as in earlier studies, since real polycrystals resisted up to several times as much.", "doubts": ["Some of these results are doubtful; see the notes after them."], "results": {"r²SCAN": {"specific_resistance_fOhm_m2": 3.51, "conductance_per_fOhm_m2": 0.194, "perfect_crystal's_ballistic_conductance_per_fOhm_m2": 0.609, "percent_of_channels_reflected": 68.1, "program's_estimate_of_the_k_sum's_error_in_the_conductance_percent": 0.7}, "PBEsol": {"specific_resistance_fOhm_m2": 3.2, "conductance_per_fOhm_m2": 0.2085, "perfect_crystal's_ballistic_conductance_per_fOhm_m2": 0.626, "percent_of_channels_reflected": 66.7, "program's_estimate_of_the_k_sum's_error_in_the_conductance_percent": 0.7}, "LAK": {"specific_resistance_fOhm_m2": 3.83, "conductance_per_fOhm_m2": 0.1815, "perfect_crystal's_ballistic_conductance_per_fOhm_m2": 0.594, "percent_of_channels_reflected": 69.4, "program's_estimate_of_the_k_sum's_error_in_the_conductance_percent": 0.7}}, "range_across_methods_as_percent_of_their_mean": 17.9, "resistivity_that_one_such_boundary_across_a_line_every_10_nm_would_add_uOhm_cm": {"r²SCAN": 35.1, "PBEsol": 32.0, "LAK": 38.3}, "copper_calculated_likewise": {"boundary": "Σ5 (210)[001] symmetric tilt boundary", "specific_resistance_fOhm_m2": {"r²SCAN": 0.142, "PBEsol": 0.14, "LAK": 0.146}, "this_boundary's_over_that": {"r²SCAN": 25, "PBEsol": 23, "LAK": 26}}, "the_boundary": {"about": "In r²SCAN, for the clean boundary in the periodic bicrystal. A bond joins unlike atoms within 3.07 Å. An atom is disturbed if its neighbours lie, as a root mean square, over a tenth of the shortest bond from their places in either grain.", "lattice_constants_A": [3.235, 3.235, 3.181], "energy_J_m2": 1.449, "excess_volume_A3_per_A2": 0.27, "repeat's_area_A2": 42.2, "the_boundary's_plane_is": "no mirror or glide plane", "disturbed_atoms_per_nm2": 47.4, "net_bonds_missing_per_nm2": 7.1, "shortest_distances_A": {"bicrystal": {"Mo–Mo": 2.92, "Mo–P": 2.34, "P–P": 2.14}, "bulk": {"Mo–Mo": 3.18, "Mo–P": 2.45, "P–P": 3.18}}}, "its_electrons": {"method": "r²SCAN", "percent_reflected_at_0.15_eV_below_the_Fermi_level_at_it_and_0.15_eV_above": [64, 69, 69], "least_and_most_Bader_charge_e": {"between_the_crystals": {"P": [-0.9, -0.52], "Mo": [0.67, 0.89]}, "in_the_lower_crystal": {"P": -0.81, "Mo": 0.81}}}, "structure": {"repeat_in_the_plane_A": [[3.2352, 0.0, 0.0], [-1.6176, 13.03, 0.0]], "lower_crystal": {"fills_the_heights_below_A": 3.337, "vectors_A": [[-3.2352, 0.0, 0.0], [-1.6176, -13.03, 0.0], [0.0, -3.1069, 0.6841]], "atoms_A": [["Mo", 1.618, 2.043, 5.104], ["P", 0.0, 0.691, 6.358]]}, "atoms_between_A": [["P", 1.618, 0.084, 3.619], ["Mo", 1.618, 8.26, 3.745], ["P", 0.0, 10.009, 4.319], ["Mo", 1.618, 5.156, 4.42], ["P", 0.0, 6.919, 4.996], ["Mo", 1.618, 2.044, 5.1], ["P", 0.0, 3.807, 5.655], ["Mo", 0.0, 11.955, 5.786], ["P", 0.0, 0.682, 6.347], ["Mo", 0.0, 8.854, 6.498], ["P", 1.618, 10.606, 7.077], ["Mo", 0.0, 5.755, 7.155], ["P", 1.618, 7.478, 7.755], ["Mo", 0.0, 2.688, 7.815], ["P", 1.618, 4.443, 8.417], ["Mo", 1.618, 12.577, 8.496], ["P", 1.618, 1.309, 8.943], ["Mo", 1.618, 9.443, 9.213], ["Mo", 1.618, 6.294, 9.956], ["P", 0.0, 11.057, 9.996], ["P", 0.0, 8.034, 10.504], ["Mo", 1.618, 3.265, 10.573], ["Mo", 1.618, 0.143, 10.995], ["P", 0.0, 5.041, 11.378], ["P", 0.0, 1.806, 11.616], ["Mo", 1.618, 10.849, 12.065], ["P", 0.0, 8.978, 12.428], ["P", 0.0, 12.339, 13.279], ["Mo", 1.618, 5.14, 13.328], ["Mo", 1.618, 1.847, 13.373], ["P", 0.0, 3.481, 14.167], ["Mo", 1.618, 8.498, 14.181], ["P", 0.0, 6.643, 14.617], ["Mo", 1.618, 11.608, 14.985], ["P", 0.0, 9.832, 15.492], ["Mo", 0.0, 1.683, 15.795], ["P", 0.0, 12.95, 16.249], ["Mo", 0.0, 4.78, 16.273], ["Mo", 0.0, 7.855, 16.928], ["P", 1.618, 3.065, 16.943], ["P", 1.618, 6.121, 17.519], ["Mo", 0.0, 10.97, 17.699], ["P", 1.618, 9.197, 18.212], ["Mo", 1.618, 1.056, 18.422], ["P", 1.618, 12.328, 18.952], ["Mo", 1.618, 4.187, 19.067], ["P", 0.0, 2.427, 19.641], ["Mo", 1.618, 7.272, 19.713], ["P", 0.0, 5.535, 20.308], ["Mo", 1.618, 10.373, 20.412], ["P", 0.0, 8.618, 20.976], ["Mo", 0.0, 0.458, 21.118]], "upper_crystal": {"fills_the_heights_above_A": 21.39, "vectors_A": [[3.2352, 0.0, 0.0], [1.6176, 13.03, 0.0], [0.0, 3.1069, 0.6841]], "atoms_A": [["Mo", 0.0, 10.987, 17.685], ["P", 1.618, 12.339, 18.939]]}}, "notes_on_the_results": {"doubts": ["In the transmission's longer slab r²SCAN leaves a force of 0.12 eV/Å on a relaxed atom."]}, "run_times": ["r²SCAN relaxation between two leads, in our DFT code (92 atoms): 12 s on one H100.", "r²SCAN transmission in our DFT code (140 atoms): 120 s on one H100.", "PBEsol transmission in our DFT code (140 atoms): 110 s on one H100.", "LAK transmission in our DFT code (140 atoms): 139 s on one H100."]}